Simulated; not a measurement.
{"formula": "YPtIn", "space_group": "P-62m", "property": "electron–phonon coupling and superconductivity", "method": {"name": "Harmonic phonons and their coupling to the electrons by linear response in r²SCAN, without spin–orbit coupling, and then the isotropic Eliashberg equations, with an assumed μ* of 0.13, the conventional value (arXiv:cond-mat/9604124), which we take at the phonons' root mean square energy", "program": "dft", "known_error": "In our tests on 39 superconductors it gave 0.3 to 5.5 times the measured transition temperature, and typically 1.3 times, on 20 its λ was typically 1.5 times the value inferred from experiment, and a few metals that hardly superconduct, or don't, got transitions of up to 12 K."}, "notes": ["The mesh of phonons stands for a supercell 12 Å wide. The electrons' smearing of 0.4 eV, with which the phonons were calculated, can hide a weak charge-density wave. For the sums over the Fermi surface, the phonons and their coupling were interpolated onto a much denser mesh.", "Our own script gets the gap at 0 K, which is Δ and not 2Δ, from the isotropic transition by Mitrović's fit, the coherence length from that gap, and the penetration depth from λ and the plasma energy, as means over directions for a crystal without defects."], "caution": "Some of these results are doubtful; see the notes after them.", "values": {"electron_phonon_coupling_lambda": 0.66, "lambda_by_the_element_that_moves": {"Y": 0.21, "Pt": 0.24, "In": 0.21}, "three_lowest_branches_share_of_lambda_percent": 21, "most_strongly_coupled_share_of_the_zone_that_gives_half_of_lambda_percent": 45, "superconducting_temperature_K": 2.7, "superconducting_temperature_at_other_mu_star_K": {"0.10": 3.8, "0.16": 1.8}, "superconducting_temperature_anisotropic_K": 3.0, "superconducting_temperature_by_mcmillans_formula_K": 3.0, "superconducting_temperature_by_allen_and_dynes_formula_K": 3.1, "superconducting_gap_meV": 0.42, "gap_spread_percent": 37, "london_penetration_depth_nm": 64, "coherence_length_nm": 120, "sommerfeld_coefficient_with_phonon_enhancement_mJ_per_K2_per_mol_of_formula_units": 10, "states_of_both_spins_at_fermi_level_per_eV_per_atom": 0.89, "plasma_energy_eV": 4.0, "root_mean_square_fermi_speed_1e6_m_per_s": 0.38, "coupling_weighted_logarithmic_mean_phonon_energy_meV": 12, "coupling_weighted_root_mean_square_phonon_energy_meV": 14, "lambda_times_mean_square_phonon_energy_meV2": 120, "phonon_energy_below_which_half_of_lambda_lies_meV": 13, "highest_phonon_energy_meV": 23}, "measured": ["The measured Sommerfeld coefficient is about 6.7 mJ/K² per mole of formula units, on a single crystal (quoted by Samolyuk et al., arXiv:cond-mat/0508346, 2005).", "A measured coefficient includes the enhancement of the electrons' mass by phonons and by spin fluctuations.", "Measured: Sommerfeld coefficient 2.23 mJ/(K² mol of atoms) (roughly, on a single crystal)."], "structure": {"cell": {"a": 7.642, "c": 3.858}, "sites": [["Y", "3f", 0.4067, 0, 0], ["Pt", "1a", 0, 0, 0], ["Pt", "2d", "1/3", "2/3", 0.5], ["In", "3g", 0.7404, 0, 0.5]], "relaxed_in": "r²SCAN", "starting_structure": "a calculated one from the Materials Project"}, "ground_state": {"method": "r²SCAN", "program": "dft", "energy_above_hull_meV_per_atom": 0, "magnetic_order": "none"}, "notes_on_the_results": {"notes": ["The density of states is averaged over much less than 0.1 eV, and a mean over that range differs from it.", "The anisotropic transition temperature is from equations that let the gap vary over the Fermi surface, and follow the density of states away from the Fermi level. At a quarter of that temperature, the middle 90% of the states at the Fermi level have gaps of 0.35 to 0.52 meV, a spread of 37% of their mean.", "With an eighth of the points on the mesh for the Fermi surface, λ comes out within 1%, and the transition within 0.1 K. The full mesh's density of states is within 3% of the converged one. The phonons' own mesh wasn't refined. At q = (0, 0, 0.5) and q = (0.5, 0, 0.5) in the reciprocal axes of the cell that is given, where a distortion would double the primitive cell, the phonons are merely interpolated, so an instability there could be missed.", "The Fermi level lies on a narrow peak, where the density of states is 39% above its mean over about 0.2 eV either way. The smeared phonons don't feel that peak, and scattering would wash it out, so λ may be too high. Spin–orbit coupling is left out, which may matter with Pt.", "The remaining notes are on the crystal's structure and ground state.", "Learned potentials relaxed some other structures of this formula and put them higher, and DFT didn't calculate them, so one may still be lower."]}, "run_times": {"this_property": ["r²SCAN single point, 2 runs (9 atoms): 10 s (54 k-points) and 17 s (637 k-points) on 4 vCPUs (AMD EPYC).", "r²SCAN relaxation (9 atoms, 250 k-points, 7 steps): 27 s on 4 vCPUs (AMD EPYC).", "r²SCAN relaxation (9 atoms, 637 k-points, 5 steps): 16 s on 16 vCPUs (AMD EPYC).", "r²SCAN DFPT electron–phonon coupling with its ground state, Boltzmann resistivity and Eliashberg equations (9 atoms, 324 k-points, 12-point q-mesh, 6,144-point fine k- and q-mesh): 12 min on 60 vCPUs (Intel Xeon).", "Together these used 12 vCPU-hours."]}}